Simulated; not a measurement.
{"formula": "Li2BeSiO4", "space_group": "C222_1", "property": "Raman spectrum", "method": {"name": "harmonic modes at Γ, from force constants, Born charges and Raman tensors by perturbation theory in r²SCAN, with Placzek's formula for a powder's areas at 532 nm and 300 K, off resonance", "program": "The DFT code, with our own scripts for the modes, their symmetries and their areas", "known_error": "In our tests on 40 insulators, half of 110 measured Raman lines were met within 1.4%, and nine in ten within 7%; the line of largest area was the one that is measured strongest in 8 of 10 crystals (whose spectra we took from memory), and no efficiency was set against a measured one."}, "notes": ["Strongest means of largest area. Widths aren't calculated, and a narrow line may stand taller.", "Only a few kinds of bond are examined in naming a mode's motion, so it may also stretch others.", "Stability away from Γ wasn't calculated.", "The remaining notes are on the crystal's structure and ground state.", "A real form can lie above another if it is made at high pressure or temperature. DFT can also misrank two forms, as r²SCAN puts rutile above anatase, and hcp Co above bcc.", "The gap in r²SCAN is typically 20 to 30% too narrow, by our tests."], "values": {"lines_allowed_by_symmetry": 45, "strongest_line_cm-1": 893, "strongest_line_percent_of_area": 32, "strongest_line_efficiency_1e-9_per_cm_per_sr": 18, "total_efficiency_1e-9_per_cm_per_sr": 57, "lines": [{"frequency_cm-1": 138, "symmetry": "B1", "area_percent_of_strongest": 5, "kinetic_energy_and_motion": "O 70%, Li 16%"}, {"frequency_cm-1": 208, "symmetry": "B3", "area_percent_of_strongest": "<1", "kinetic_energy_and_motion": "O 61%, Si 26%"}, {"frequency_cm-1": 234, "symmetry": "B2", "area_percent_of_strongest": "<1", "kinetic_energy_and_motion": "O 77%"}, {"frequency_cm-1": 235, "symmetry": "B1", "area_percent_of_strongest": 19, "kinetic_energy_and_motion": "Li 49%, O 46%"}, {"frequency_cm-1": 256, "symmetry": "B1", "area_percent_of_strongest": 18, "kinetic_energy_and_motion": "Li 41%, O 39%, Si 19%"}, {"frequency_cm-1": 258, "symmetry": "B3", "area_percent_of_strongest": 1, "kinetic_energy_and_motion": "Li 81%, O 15%"}, {"frequency_cm-1": 288, "symmetry": "A", "area_percent_of_strongest": 8, "kinetic_energy_and_motion": "O 64%, Si 32%"}, {"frequency_cm-1": 317, "symmetry": "B1", "area_percent_of_strongest": "<1", "kinetic_energy_and_motion": "O 73%"}, {"frequency_cm-1": 332, "symmetry": "A", "area_percent_of_strongest": 15, "kinetic_energy_and_motion": "O 73%"}, {"frequency_cm-1": 338, "symmetry": "B3", "area_percent_of_strongest": "<1", "kinetic_energy_and_motion": "O 87%"}, {"frequency_cm-1": 354, "symmetry": "B2", "area_percent_of_strongest": 2, "kinetic_energy_and_motion": "O 63%, Li 36%"}, {"frequency_cm-1": 394, "symmetry": "B2", "area_percent_of_strongest": "<1", "kinetic_energy_and_motion": "Li 69%, O 28%"}, {"frequency_cm-1": 396, "symmetry": "A", "area_percent_of_strongest": 9, "kinetic_energy_and_motion": "Li 74%, O 24%"}, {"frequency_cm-1": 397, "symmetry": "B1", "area_percent_of_strongest": 1, "kinetic_energy_and_motion": "Li 81%, O 18%"}, {"frequency_cm-1": 409, "symmetry": "B3", "area_percent_of_strongest": "<1", "kinetic_energy_and_motion": "O 75%, Si 18%"}, {"frequency_cm-1": 418, "symmetry": "A", "area_percent_of_strongest": 6, "kinetic_energy_and_motion": "O 68%, Li 25%"}, {"frequency_cm-1": 420, "symmetry": "B2", "area_percent_of_strongest": 1, "kinetic_energy_and_motion": "O 54%, Li 39%"}, {"frequency_cm-1": 444, "symmetry": "B1", "area_percent_of_strongest": "<1", "kinetic_energy_and_motion": "Li 38%, O 29%, Si 21%"}, {"frequency_cm-1": 469, "symmetry": "A", "area_percent_of_strongest": 3, "kinetic_energy_and_motion": "O 60%, Li 34%"}, {"frequency_cm-1": 481, "symmetry": "B2", "area_percent_of_strongest": 3, "kinetic_energy_and_motion": "Li 56%, O 37%"}, {"frequency_cm-1": 492, "symmetry": "B1", "area_percent_of_strongest": "<1", "kinetic_energy_and_motion": "Li 58%, O 32%"}, {"frequency_cm-1": 494, "symmetry": "B3", "area_percent_of_strongest": "<1", "kinetic_energy_and_motion": "Li 76%"}, {"frequency_cm-1": 498, "symmetry": "B2", "area_percent_of_strongest": "<1", "kinetic_energy_and_motion": "Li 56%, O 41%"}, {"frequency_cm-1": 516, "symmetry": "B3", "area_percent_of_strongest": "<1", "kinetic_energy_and_motion": "Li 47%, O 42%"}, {"frequency_cm-1": 522, "symmetry": "A", "area_percent_of_strongest": 30, "kinetic_energy_and_motion": "O 74%, Li 20%"}, {"frequency_cm-1": 539, "symmetry": "B1", "area_percent_of_strongest": "<1", "kinetic_energy_and_motion": "Li 78%"}, {"frequency_cm-1": 552, "symmetry": "B3", "area_percent_of_strongest": "<1", "kinetic_energy_and_motion": "O 57%, Li 25%, Si 18%"}, {"frequency_cm-1": 555, "symmetry": "B2", "area_percent_of_strongest": "<1", "kinetic_energy_and_motion": "O 58%, Si 23%"}, {"frequency_cm-1": 565, "symmetry": "A", "area_percent_of_strongest": 8, "kinetic_energy_and_motion": "O 63%, Li 22%"}, {"frequency_cm-1": 579, "symmetry": "B1", "area_percent_of_strongest": "<1", "kinetic_energy_and_motion": "O 71%, Si 17%"}, {"frequency_cm-1": 610, "symmetry": "B3", "area_percent_of_strongest": "<1", "kinetic_energy_and_motion": "O 45%, Be 24%, Li 23%"}, {"frequency_cm-1": 663, "symmetry": "B2", "area_percent_of_strongest": "<1", "kinetic_energy_and_motion": "Be 75%, O 17%; stretches Be–O"}, {"frequency_cm-1": 670, "symmetry": "B1", "area_percent_of_strongest": 1, "kinetic_energy_and_motion": "Be 78%; stretches Be–O"}, {"frequency_cm-1": 727, "symmetry": "B2", "area_percent_of_strongest": "<1", "kinetic_energy_and_motion": "Be 61%, O 37%; stretches Be–O"}, {"frequency_cm-1": 739, "symmetry": "B1", "area_percent_of_strongest": "<1", "kinetic_energy_and_motion": "Be 77%, O 18%; stretches Be–O"}, {"frequency_cm-1": 749, "symmetry": "A", "area_percent_of_strongest": 12, "kinetic_energy_and_motion": "Be 67%, O 20%; stretches Be–O"}, {"frequency_cm-1": 752, "symmetry": "B3", "area_percent_of_strongest": "<1", "kinetic_energy_and_motion": "Be 65%, O 27%; stretches Be–O"}, {"frequency_cm-1": 885, "symmetry": "B1", "area_percent_of_strongest": 16, "kinetic_energy_and_motion": "O 63%, Si 36%; stretches Si–O"}, {"frequency_cm-1": 893, "symmetry": "A", "area_percent_of_strongest": 100, "kinetic_energy_and_motion": "O 89%; stretches Si–O"}, {"frequency_cm-1": 908, "symmetry": "B3", "area_percent_of_strongest": "<1", "kinetic_energy_and_motion": "O 62%, Si 38%; stretches Si–O"}, {"frequency_cm-1": 912, "symmetry": "B2", "area_percent_of_strongest": "<1", "kinetic_energy_and_motion": "O 72%, Be 17%; stretches Si–O and Be–O"}, {"frequency_cm-1": 927, "symmetry": "B1", "area_percent_of_strongest": "<1", "kinetic_energy_and_motion": "O 59%, Si 41%; stretches Si–O"}, {"frequency_cm-1": 939, "symmetry": "A", "area_percent_of_strongest": 35, "kinetic_energy_and_motion": "O 66%, Si 32%; stretches Si–O"}, {"frequency_cm-1": 959, "symmetry": "B2", "area_percent_of_strongest": 1, "kinetic_energy_and_motion": "O 61%, Si 28%; stretches Si–O"}, {"frequency_cm-1": 1005, "symmetry": "B3", "area_percent_of_strongest": 9, "kinetic_energy_and_motion": "O 60%, Si 39%; stretches Si–O"}], "optical_modes_by_where_symmetry_allows_them": {"Raman": "10A", "Raman and infrared": "13B1 + 11B2 + 11B3"}, "mean_electronic_permittivity": 2.63}, "structure": {"cell": {"a": 6.842, "b": 6.903, "c": 6.091}, "sites": [["Li", "4a", 0.1819, 0, 0], ["Li", "4b", 0, 0.3035, 0.25], ["Be", "4a", 0.8193, 0, 0], ["Si", "4b", 0, 0.68, 0.25], ["O", "8c", 0.0307, 0.1861, 0.5332], ["O", "8c", 0.1868, 0.466, 0.7808]], "relaxed_in": "r²SCAN", "starting_structure": "a calculated one from the Materials Project"}, "ground_state": {"method": "r²SCAN", "program": "dft", "energy_above_hull_meV_per_atom": 7, "magnetic_order": "none"}, "notes_on_the_results": {"notes": ["In the vibration at 893 cm⁻¹, with the largest move of an atom taken as 0.1 Å, the first-order changes of length include +0.01 to +0.12 Å for Si–O (1.63 to 1.64 Å long), −0.09 to −0.01 Å for Be–O (1.63 to 1.66 Å long, and changing most at 1.63) and −0.02 to +0.01 Å for Li–O (1.92 to 2.05 Å long, and changing most at 1.95).", "For the three strongest lines, the sites with at least 15% of the kinetic energy are: O2 (81%) in the A line at 893 cm⁻¹; O1 (65%) and Si (32%) in the A line at 939 cm⁻¹; O2 (65%) and Li1 (20%) in the A line at 522 cm⁻¹. An element's sites are numbered in the structure's order.", "Polar modes are given at their transverse frequencies, with only the Raman area that is scattered within about 15 cm⁻¹ of those. Their longitudinal and oblique waves scatter at other frequencies, up to 1079 cm⁻¹, and are left out of the lines, the total and the shares.", "The remaining notes are on the crystal's structure and ground state.", "The crystal lies 7 meV per atom above another structure of this formula, one from the Materials Project in space group Pc."]}, "run_times": {"this_property": ["r²SCAN DFPT Γ-point phonons, permittivity and Born charges with their ground state (16 atoms, 72 k-points, further k-points of its own for the field's response): 30 s on 16 vCPUs (Intel Xeon).", "r²SCAN DFPT Raman tensors and χ⁽²⁾ with their ground state (16 atoms, 48 k-points, 100-point k-mesh for the density and further k-points of its own for the field's response): 14 s on 16 vCPUs (AMD EPYC).", "Together these used 12 vCPU-minutes."]}}